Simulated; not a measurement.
{"formula": "Hf4VZn3", "space_group": "P4/mmm", "property": "electric field gradients and quadrupole couplings", "method": {"name": "r²SCAN", "program": "dft", "known_error": "In our tests on 74 crystals, none a known magnet or with a U, 83 quadrupole couplings lay typically 10% from the measured ones, but small ones can be far off, and in four salts with nearly degenerate d orbitals Fe's Mössbauer splittings were mostly 1.6 to 3 times too large."}, "notes": ["The gradients are for atoms at rest. Vzz is the tensor's principal value of largest size. A coupling is the size of eQVzz/h, for the isotope's tabulated quadrupole moment Q (Stone, IAEA, INDC(NDS)-0833, 2021). A site's number counts its element's sites in the structure's order.", "Spin–orbit coupling is left out, which can move the gradients at and beside Hf. In our tests it moved some heavy elements' by next to nothing, and Bi's in Bi₂Se₃ by over half.", "The gradients are those of the magnetic state, whose order, uneven filling of the orbitals or slight distortion can give a site a gradient or an asymmetry that the structure's symmetry forbids. Where it makes a site's atoms differ, the largest is given. An NQR line leaves out the hyperfine field of that order, which would split it.", "The remaining notes are on the crystal's structure and ground state.", "r²SCAN can give a metal moments that are too large, or that the real one lacks, and can choose the wrong order."], "caution": "Some of these results are doubtful; see the notes after them.", "structure": {"cell": {"a": 3.3, "c": 13.185}, "sites": [["Hf", "2g", 0, 0, 0.1272], ["Hf", "2g", 0, 0, 0.3764], ["V", "1c", 0.5, 0.5, 0], ["Zn", "1d", 0.5, 0.5, 0.5], ["Zn", "2h", 0.5, 0.5, 0.2522]], "relaxed_in": "r²SCAN", "starting_structure": "a calculated one from the Alexandria database"}, "values": {"sites": {"Hf1": {"Vzz_1e21_V_per_m2": -0.34, "asymmetry": 0.0, "isotope": "177Hf", "quadrupole_coupling_size_MHz": 28.0, "highest_NQR_line_MHz": 6.0}, "Hf2": {"Vzz_1e21_V_per_m2": -0.67, "asymmetry": 0.0, "isotope": "177Hf", "quadrupole_coupling_size_MHz": 54.9, "highest_NQR_line_MHz": 11.8}, "V": {"Vzz_1e21_V_per_m2": 2.65, "asymmetry": 0.0, "Vzz_axis": "along c", "isotope": "51V", "quadrupole_coupling_size_MHz": 3.33, "highest_NQR_line_MHz": 0.714}, "Zn1": {"Vzz_1e21_V_per_m2": null}, "Zn2": {"Vzz_1e21_V_per_m2": 0.0}}}, "ground_state": {"method": "r²SCAN", "program": "dft", "energy_above_hull_meV_per_atom": 0, "magnetic_order": "antiferromagnetic"}, "notes_on_the_results": {"notes": ["In 10²¹ V/m², Vzz comes out as −0.08 (asymmetry 0.00) at Zn1. That isn't given as a value, since it changes much with the k-points.", "By Löwdin's projections, V's d orbitals hold 3.84 electrons, and dxy + dx²−y² − (dxz + dyz)/2 − dz² is −0.01, with z along the axis of Vzz. These counts move charge from anions to cations, so they compare only between sites with like neighbours, and to about 0.03 electron. A positive imbalance makes Vzz more positive, but uneven p orbitals, which aren't counted, often outweigh it.", "At Zn2, Vzz is under 0.005 in size, and is counted as zero.", "At Hf1 and Hf2, a coarser mesh of k-points may change the gradient by up to a quarter, or by 0.04 × 10²¹ V/m² where it is small."]}, "run_times": {"this_property": ["r²SCAN single point with electric field gradients, 2 runs (16 atoms, spin-polarised): 35 s (324 k-points) and 61 s (726 k-points) on 16 vCPUs.", "r²SCAN single point (16 atoms, 512 k-points, spin-polarised): 2.1 min on 16 vCPUs (Intel Xeon).", "Together these used 59 vCPU-minutes."]}}